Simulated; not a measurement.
{"formula": "UO2", "space_group": "Fm-3m", "property": "the elastic constants, and the bulk, shear and Young's moduli", "method": {"name": "small strains, starting from the crystal as relaxed in BEEF-vdW", "program": "VASP 6.6.1", "run_in": "BEEF-vdW", "as_run": ["VASP strained the relaxed crystal, in BEEF-vdW."], "in_general": "The cell is strained slightly along each independent direction, its atoms are relaxed, and the elastic constants are read from the stresses, in the ground state's own method and magnetic order. The moduli are Hill's means for a dense polycrystal at 0 K. They say how a perfect crystal gives at first, and nothing of when it yields or breaks. Our DFT code, VASP or ABINIT gives the forces and stresses, and our own scripts fit the constants to them. Outside our DFT code they also relax the atoms, and they correct VASP's stress for its cutoff.", "caveats": ["The ground state's runs didn't search the filling of the open d or f shell, so a state of lower energy, perhaps with a gap, may have been missed."]}, "notes": ["VASP strained the relaxed crystal, in BEEF-vdW."], "values": {"bulk_modulus_in_GPa": 179, "shear_modulus_in_GPa": 79, "Young's_modulus_in_GPa": 206}, "structure": {"cell": {"a": 5.457}, "sites": [["U", "4a", 0, 0, 0], ["O", "8c", 0.25, 0.25, 0.25]], "relaxed_in": "BEEF-vdW", "starting_structure": "a measured one from the Crystallography Open Database"}, "notes_on_the_results": {"notes": ["Elastic constants in GPa (atoms relaxed under strains of about 2%): C₁₁ = 344, C₁₂ = 97.1, C₄₄ = 57.8.", "A polycrystal, by Hill's mean: bulk modulus 179 GPa, shear modulus 78.7 GPa, Young's modulus 206 GPa, Poisson's ratio 0.31."]}, "run_times": {"this_calculation": ["The learned potential PET-OMat, finite-difference Hessian to precondition DFT's relaxation, 3 runs (3 atoms): 1 to 9 s each on 4 vCPUs (AMD EPYC), summing to 18 s.", "VASP, BEEF-vdW relaxation in a fixed cell for the elastic constants, 3 runs (3 atoms, 19×19×19 k-mesh, spin-polarised): from 1.7 min (1 step) to 18 min (2 steps) on 16 vCPUs (AMD EPYC), summing to 31 min.", "Together these used 8.4 vCPU-hours."]}}